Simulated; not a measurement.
{"formula": "Cu2GaAlSe4", "space_group": "I-4", "property": "infrared spectrum", "method": {"name": "r²SCAN, from the harmonic vibrations at Γ and the Born charges", "program": "dft", "known_error": "In our tests of r²SCAN on 200 measured infrared and Raman lines of 41 crystals, half of the frequencies were within 1.6% and nine in ten within 7%, soft ones worst, but no intensity was compared with a measurement."}, "notes": ["By symmetry, the optical modes are 3A, seen in Raman spectra alone; and 6B + 6E, seen in both Raman and infrared spectra.", "The lines are at their harmonic, transverse frequencies. Stability away from Γ wasn't calculated. Only some are described one by one, mostly the strongest. Intensities are areas, averaged over directions and for a mole of the formula as it's written. A relative one has the largest as 100. Brackets give the direction of the field that is absorbed. Only the main shares of the kinetic energy are given. A line with no motion named may still stretch bonds.", "The remaining notes are on the crystal's structure and ground state.", "r²SCAN puts Cu's and Ag's filled d levels too high, so such a compound's gap is typically 0.6 to 1.1 eV too narrow, and can close."], "values": {"infrared_active_lines": 12, "strongest_line_cm-1": 348, "its_intensity_km_per_mol": 602, "total_intensity_km_per_mol": 1566, "highest_polar_longitudinal_frequency_cm-1": 366, "lines": [{"frequency_cm-1": 65, "symmetry": "E (⊥ c)", "relative_intensity": 0, "raman_active": true, "kinetic_energy": "Cu 57%, Se 38%"}, {"frequency_cm-1": 157, "symmetry": "E (⊥ c)", "relative_intensity": 6, "raman_active": true, "kinetic_energy": "Cu 60%, Se 29%", "motion": "stretches Cu–Se"}, {"frequency_cm-1": 179, "symmetry": "B (∥ c)", "relative_intensity": 7, "raman_active": true, "kinetic_energy": "Se 45%, Cu 38%", "motion": "stretches Cu–Se"}, {"frequency_cm-1": 190, "symmetry": "E (⊥ c)", "relative_intensity": 9, "raman_active": true, "kinetic_energy": "Se 63%, Cu 36%", "motion": "stretches Cu–Se"}, {"frequency_cm-1": 192, "symmetry": "B (∥ c)", "relative_intensity": 9, "raman_active": true, "kinetic_energy": "Se 65%, Cu 33%", "motion": "stretches Cu–Se"}, {"frequency_cm-1": 239, "symmetry": "E (⊥ c)", "relative_intensity": 49, "raman_active": true, "kinetic_energy": "Ga 52%, Se 48%"}, {"frequency_cm-1": 244, "symmetry": "B (∥ c)", "relative_intensity": 27, "raman_active": true, "kinetic_energy": "Se 53%, Ga 47%"}, {"frequency_cm-1": 348, "symmetry": "B (∥ c)", "relative_intensity": 52, "raman_active": true, "kinetic_energy": "Al 81%, Se 18%", "motion": "stretches Al–Se"}, {"frequency_cm-1": 348, "symmetry": "E (⊥ c)", "relative_intensity": 100, "raman_active": true, "kinetic_energy": "Al 81%, Se 18%", "motion": "stretches Al–Se"}], "all_absorbing_lines_cm-1": [65, 85, 96, 104, 157, 179, 190, 192, 239, 244, 348, 348], "their_relative_intensities": [0, 0, 0, 1, 6, 7, 9, 9, 49, 27, 52, 100]}, "structure": {"cell": {"a": 5.603, "c": 11.067}, "sites": [["Cu", "2a", 0, 0, 0], ["Cu", "2c", 0, 0.5, 0.25], ["Ga", "2b", 0, 0, 0.5], ["Al", "2d", 0, 0.5, 0.75], ["Se", "8g", 0.2483, 0.2494, 0.8741]], "relaxed_in": "r²SCAN", "starting_structure": "a calculated one from the Materials Project"}, "ground_state": {"method": "r²SCAN", "program": "dft", "energy_above_hull_meV_per_atom": 1, "magnetic_order": "none"}, "notes_on_the_results": {"notes": ["The Born charges, as means over directions and each element's atoms, are 0.85 for Cu, 2.68 for Ga, 2.53 for Al and −1.73 for Se."]}, "run_times": {"this_property": ["r²SCAN DFPT Γ-point phonons, permittivity and Born charges with their ground state (8 atoms, 128 k-points, 1,008-point k-mesh for the field's response in a reduced basis): 8.7 min on 16 vCPUs (AMD EPYC)."]}}